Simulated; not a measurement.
{"formula": "Sc2O3", "space_group": "Ia-3", "property": "the electronic and static permittivities, Born charges and optical vibrations at Γ", "method": {"name": "the dielectric response, starting from the crystal as relaxed in LDA", "program": "our DFT code", "run_in": "LDA", "as_run": ["Our DFT code calculated the response to a field and the vibrations at Γ by perturbation theory in LDA, for the relaxed crystal."], "by_quantity": ["birefringence: LDA, of the electrons alone, at long wavelengths; in size", "refractive index: LDA, of the electrons alone, at long wavelengths"], "in_general": "Perturbation theory gives the electronic permittivity and, except in most magnets, the Born charges. Where it can't take the ground state's functional, another stands in. Harmonic vibrations give the ions' part. Against measurements, r²SCAN's electronic permittivity was typically 5% off (HSE06's 2%), at worst 31% high or 66% low, and the top frequency 3%. Across 120 crystals, r²SCAN's static permittivity was typically 4% off below 20, and 21% above. Our DFT code gives the electrons' response and force constants. A repeat uses VASP. Our own scripts take slopes where runs give only forces or Berry phases, impose symmetry and sum rules, find the modes, and apply Gonze and Lee's formulas."}, "notes": ["Our DFT code calculated the response to a field and the vibrations at Γ by perturbation theory in LDA, for the relaxed crystal."], "values": {"electronic_permittivity": 4.67, "static_permittivity": 15.7, "refractive_index": 2.16, "birefringence": 0, "lowest_optical_vibration_at_Γ_in_cm⁻¹": 160, "highest_vibration_at_Γ_without_the_longitudinal_shift_in_cm⁻¹": 673, "highest_vibration_at_Γ_with_the_longitudinal_shift_in_cm⁻¹": 722}, "structure": {"cell": {"a": 9.695}, "sites": [["Sc", "8a", 0, 0, 0], ["Sc", "24d", 0.2863, 0, 0.25], ["O", "48e", 0.0956, 0.1416, 0.631]], "relaxed_in": "LDA", "starting_structure": "a measured one from the Crystallography Open Database"}, "notes_on_the_results": {"notes": ["Electronic permittivity ε∞, with the ions held: 4.67. Well below the gap and above the vibrations, the mean gives a refractive index of 2.160.", "Born charges in e, as means over directions: Sc1 +3.91 (principal values +2.89, +4.41 and +4.41), Sc2 +3.74 (principal values +3.35, +3.56 and +4.31), O −2.52 (principal values −3.03, −2.34 and −2.20).", "Static permittivity, with the ions free and the cell held: 15.7. Of the 11.1 that the ions add to the mean, 3.68 comes from the vibration at 417 cm⁻¹ (kinetic energy 72% O and 28% Sc), 3.09 from that at 367 cm⁻¹ (80% O and 20% Sc) and 1.55 from that at 343 cm⁻¹ (67% O and 33% Sc). The lowest vibration that adds 0.1 or more is at 255 cm⁻¹ (92% Sc), and adds 0.24. The polar vibrations' mean frequency, weighted by what each adds and taken over inverse squares, is 369 cm⁻¹.", "Optical vibrations at Γ, without the longitudinal shift, run from 160 to 673 cm⁻¹, and number 117. The lowest one's kinetic energy is 85% Sc and 15% O, and the highest one's 90% O and 10% Sc. With the field that a long polar wave brings, the highest frequency in any direction is 722 cm⁻¹, and that vibration's kinetic energy is 70% O and 30% Sc."]}, "run_times": {"this_calculation": ["Our DFT code, LDA DFPT Γ-point phonons, permittivity and Born charges with their ground state (40 atoms, 3×3×3 k-mesh): 3.4 min on 16 vCPUs (AMD EPYC)."]}}